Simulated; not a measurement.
{"formula": "Y3PdGa3Si2", "space_group": "P-62m", "property": "electric field gradients and quadrupole couplings", "method": {"name": "r²SCAN", "program": "our DFT code", "known_error": "In our tests on 74 crystals, 83 quadrupole couplings of various elements lay typically 10% from the measured ones, and within 25% four times in five, though small ones can be far off."}, "notes": ["The gradients are for atoms at rest. Vzz is the tensor's principal value of largest size. A coupling is the size of eQVzz/h, for the isotope's tabulated quadrupole moment Q (Stone, IAEA, INDC(NDS)-0833, 2021).", "The gradient at Pd is what is left of large parts that cancel. In our repeats of gradients over 0.3 × 10²¹ V/m² that passed our other checks, our DFT code's and VASP's sizes differed by over a quarter at 3 of 36 sites of Pd and 12 of 55 of Pt."], "caution": "Some of these results are doubtful; see the notes after them.", "structure": {"cell": {"a": 6.889, "c": 4.225}, "sites": [["Y", "3f", 0.415, 0, 0], ["Pd", "1a", 0, 0, 0], ["Ga", "3g", 0.7589, 0, 0.5], ["Si", "2d", "1/3", "2/3", 0.5]], "relaxed_in": "r²SCAN", "starting_structure": "a calculated one from the Alexandria database"}, "values": {"sites": {"Y": {"Vzz_1e21_V_per_m2": -2.35, "asymmetry": 0.14}, "Pd": {"Vzz_1e21_V_per_m2": -0.1, "asymmetry": 0.0, "isotope": "105Pd", "quadrupole_coupling_size_MHz": 1.59, "highest_NQR_line_MHz": 0.477}, "Ga": {"Vzz_1e21_V_per_m2": -6.18, "asymmetry": 0.05, "Vzz_axis": "along c", "isotope": "69Ga", "quadrupole_coupling_size_MHz": 25.6, "highest_NQR_line_MHz": 12.8}, "Si": {"Vzz_1e21_V_per_m2": -4.63, "asymmetry": 0.0}}}, "ground_state": {"method": "r²SCAN", "program": "our DFT code", "energy_above_hull_meV_per_atom": 84, "magnetic_order": "none"}, "notes_on_the_results": {"notes": ["By Löwdin's projections, Ga's p orbital along the axis of Vzz holds 0.92 electrons, and the two across it 0.70 each on average. These counts move charge from anions to cations, so they compare only between sites with like neighbours, and to about 0.03 electron. In our tests such counts followed large changes of a gradient, but not always those of about 10%.", "At Y, Pd and Si, a coarser mesh of k-points may change the gradient by up to a quarter, or by 0.04 × 10²¹ V/m² where it is small."]}, "run_times": {"this_property": ["Our DFT code, r²SCAN single point with electric field gradients (9 atoms, 2,736 k-points): 17 s on 16 vCPUs (AMD EPYC).", "Our DFT code, r²SCAN single point with electric field gradients (9 atoms, 1,215 k-points): 22 s on 4 vCPUs (AMD EPYC).", "Our DFT code, r²SCAN single point (9 atoms, 588 k-points): 17 s on 4 vCPUs (AMD EPYC).", "Together these used 7.1 vCPU-minutes."]}}